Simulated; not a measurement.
{"formula": "Ba2In2O5", "space_group": "Pmm2", "property": "large polarons", "method": {"name": "r²SCAN, by Fröhlich's model and Feynman's solution of it, from the band masses, the Born charges and the vibrations at Γ", "program": "dft", "known_error": "In our tests on six simple semiconductors and halides, the electrons' coupling lay within 20% of the value that follows from measurements in five (listed by Devreese, arXiv:cond-mat/0004497) and was half of it in CuCl (whose measured phonon we took from memory), and holes, edges of d or f bands and compounds of Pb, Bi or Po weren't tested."}, "notes": ["Spin–orbit coupling is left out. Where an edge is made of the levels of In, other than s levels, it can change that carrier's mass severalfold, and the other values change with the mass.", "Masses are in electron masses, at the polar phonons' energy from each band edge, and α is the Fröhlich coupling. The model leaves out short-range forces, which can trap a carrier whatever its α.", "Here k is in the reciprocal vectors of the cell that is given.", "The remaining notes are on the crystal's structure and ground state.", "The gap of an oxide of Zn, Cd, In or tetravalent Sn in r²SCAN is often half the real one."], "caution": "Some of these results are doubtful; see the notes after them.", "values": {"electron_frohlich_coupling": 1.49, "electron_polaron_binding_meV": 75, "electron_polaron_mass_m_e": 0.37, "hole_frohlich_coupling": null, "hole_polaron_binding_meV": null, "hole_polaron_mass_m_e": null, "mean_longitudinal_polar_phonon_meV": 49}, "structure": {"cell": {"a": 4.12, "b": 8.627, "c": 4.253}, "sites": [["Ba", "2g", 0, 0.2176, 0], ["In", "1c", 0.5, 0, 0.4905], ["In", "1d", 0.5, 0.5, 0.5727], ["O", "1a", 0, 0, 0.5058], ["O", "1b", 0, 0.5, 0.7631], ["O", "1c", 0.5, 0, 0.9905], ["O", "2h", 0.5, 0.2723, 0.4477]], "relaxed_in": "r²SCAN", "starting_structure": "a calculated one from the Alexandria database"}, "ground_state": {"method": "r²SCAN", "program": "dft", "energy_above_hull_meV_per_atom": 60, "magnetic_order": "none"}, "notes_on_the_results": {"notes": ["ε∞ is 4.39 and ε₀ is 16.4, and 1/ε∞ − 1/ε₀, as a mean over directions, is 0.167. The longitudinal polar modes that screen most lie between 29 and 77 meV.", "Electrons, at Γ: the conductivity mass is 0.28, and α uses ⟨√m⟩² = 0.28. Summed over the polar modes, α is 1.49, and with a mean phonon of 49 meV the length √(ħ/2mω) is 16.7 Å. The polaron is bound by 75.0 meV, and its mass is 0.37.", "Holes, at the zone-boundary point k = (0.5, 0.5, 0.5): by our interpolation, one of their bands is flat, or curves the other way, in some direction, so no mass is given, and the model isn't applied.", "Each band within 0.12 eV of an edge is calculated out to 0.4 Å⁻¹ from it, and interpolated smoothly between the calculated directions. The conductivity mass is from the carriers' mean squared speed in those bands, by Boltzmann's weights. Their kT is set to two fifths of the phonons' energy, so that a parabolic band's current would be carried at that energy.", "For the coupling and the range of masses, a band is taken as a parabola in each direction, which understates α and the polaron's mass where it flattens further out. Where it doesn't reach the phonons' energy, the parabola is fitted where it comes nearest to that, and is rough. In the coupling, a split-off band counts by its Boltzmann factor at 300 K, or is left out if it's over 0.04 eV away and flat in some direction. A polaron's mass is the conductivity mass times the factor that Feynman's whole solution gives for the ellipsoid that best fits its band.", "With so narrow a calculated gap, ε∞ and a light band's mass can be far off, and the polarons' values with them.", "The remaining notes are on the crystal's structure and ground state.", "Another structure of this formula, one from the Materials Project in space group Ima2, lies 59 meV per atom below the crystal."]}, "run_times": {"this_property": ["r²SCAN DFPT Γ-point phonons, permittivity and Born charges with their ground state (9 atoms, 100 k-points, further k-points of its own for the field's response): 29 s on 16 vCPUs (AMD EPYC).", "r²SCAN single point with band energies, 2 runs (9 atoms, 64 k-points, bands at 56 k-points): 20 to 21 s each on 4 vCPUs (Intel Xeon).", "r²SCAN single point with band energies (9 atoms, 64 k-points, bands at 169 k-points): 29 s on 4 vCPUs (Intel Xeon).", "Together these used 12 vCPU-minutes."]}}